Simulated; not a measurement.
{"formula": "YbPdIn2", "space_group": "Cmcm", "property": "relaxed structure and formation energy", "method": {"name": "r²SCAN", "program": "dft", "known_error": "On alloys and other crystals with few anions or none in our tests, it missed measured formation enthalpies by 0.05 eV per atom and volumes by 1.5% on average."}, "notes": ["A learned potential took the relaxation's first steps, and DFT finished it. No distortion of lower symmetry was looked for, except any that an order of spins or orbitals brings, so the crystal may be unstable against one.", "The hull is built from a list of measured and predicted phases of these elements, in the same method. Most of those were relaxed by a learned potential and then loosely by DFT, which in a few left the potential's cell as it was.", "In our tests the cohesive energies of 22 transition metals missed by 0.4 eV per atom on average, and a compound carries its elements' errors in proportion.", "The states at the Fermi level are averaged over about 0.1 eV.", "The formation energy is relative to fcc Yb, fcc Pd (ferromagnetic in r²SCAN, unlike the real metal; the moments lower that metal by about 10 meV per Pd atom) and tetragonal In.", "r²SCAN binds trivalent Yb too weakly, by about 0.6 eV for each Yb atom beyond its usual error, and divalent YbCl₂ by 0.4, in our tests against measurement. It also puts Yb's filled 4f levels too high, which narrows the gap of a compound of divalent Yb or closes it."], "caution": "Some of these results are doubtful; see the notes after them.", "structure": {"cell": {"a": 4.442, "b": 10.342, "c": 7.767}, "sites": [["Yb", "4c", 0, 0.0681, 0.25], ["Pd", "4c", 0, 0.784, 0.25], ["In", "8f", 0, 0.3576, 0.0519]], "relaxed_in": "r²SCAN", "before_relaxation": {"source": "a calculated one from the Materials Project", "space_group": "Cmcm", "cell": {"a": 4.486, "b": 10.251, "c": 7.958}, "sites": [["Yb", "4c", 0, 0.0667, 0.25], ["Pd", "4c", 0, 0.7827, 0.25], ["In", "8f", 0, 0.3564, 0.0528]]}}, "values": {"formation_energy_eV_per_atom": -0.726, "energy_above_hull_meV_per_atom": 0, "cohesive_energy_eV_per_atom": 3.46, "band_gap_eV": 0.0, "states_at_fermi_level_per_eV_per_atom": 0.73, "unenhanced_sommerfeld_coefficient_mJ_per_K2_per_mol_of_atoms": 1.72, "density_g_per_cm3": 9.48, "volume_Å3_per_atom": 22.3, "magnetic_order": "none", "formation_energy_with_spin_orbit_eV_per_atom": -0.731, "band_gap_with_spin_orbit_eV": 0.0, "states_at_fermi_level_with_spin_orbit_per_eV_per_atom": null, "dimensions_of_bonding": 3, "is_polar": false, "nearest_neighbours_Å": {"Pd–In": 2.76, "Yb–Pd": 2.94}, "neighbours": {"Yb": "3 Pd (1 at 2.94 and 2 at 3.15 Å) and 10 In (4 at 3.32, 2 at 3.37 and 4 at 3.47 Å)", "Pd": "6 In (2 at 2.76 and 4 at 2.81 Å) and 3 Yb (1 at 2.94 and 2 at 3.15 Å)", "In": "3 Pd (1 at 2.76 and 2 at 2.81 Å), 4 In (1 at 3.05, 1 at 3.08 and 2 at 3.25 Å) and 5 Yb (2 at 3.32, 1 at 3.37 and 2 at 3.47 Å)"}, "lowest_mixture_of_other_formulas": [{"formula": "Yb2Pd4In5", "space_group": "P2_1/m", "share_of_atoms": 0.55, "formation_energy_eV_per_atom": -0.71, "structure_is_by_analogy": true}, {"formula": "YbIn2", "space_group": "P6_3/mmc", "share_of_atoms": 0.3, "formation_energy_eV_per_atom": -0.578, "structure_is_from": "the Materials Project"}, {"formula": "YbPdIn", "space_group": "Pnma", "share_of_atoms": 0.15, "formation_energy_eV_per_atom": -0.83, "structure_is_by_analogy": true}], "energy_above_that_mixture_meV_per_atom": -38}, "notes_on_the_results": {"notes": ["The values with spin–orbit coupling rest on a further run, with no atom moved. All the others leave it out. The states vary steeply with energy near the Fermi level, so their average can be far from the density at that level itself.", "Learned potentials relaxed some other structures of this formula and put them higher, and DFT didn't calculate them, so one may still be lower. The nearest is in space group I4mm, and is estimated to lie about 25 meV per atom higher.", "The relaxed crystal is itself among the listed phases, one from the Materials Project, and the Materials Project or the COD lists a sample in its space group.", "No lower state came from starting with parallel or opposed spins."]}, "run_times": {"relaxation_and_ground_state": ["r²SCAN single point, 8 runs (8 atoms): from 19 s (256 k-points, light settings) to 4.1 min (240 k-points, spin-polarised, light settings) on 4 vCPUs (AMD EPYC), summing to 11 min.", "r²SCAN single point, 4 runs (16 atoms, spin-polarised, light settings): from 37 s (120 k-points) to 60 s (128 k-points) on 16 vCPUs (AMD EPYC), summing to 3.3 min.", "r²SCAN relaxation, 2 runs (8 atoms): 40 s (240 k-points, 6 steps) and 59 s (540 k-points, 5 steps) on 16 vCPUs (AMD EPYC).", "r²SCAN single point with band energies (8 atoms, 240 k-points, bands at 244 k-points): 20 s on 16 vCPUs (AMD EPYC).", "r²SCAN single point with density of states (8 atoms, 108 k-points, 864-point k-mesh for the density of states): 30 s on 4 vCPUs (AMD EPYC).", "r²SCAN+SOC single point with density of states (8 atoms, 108 k-points, 864-point k-mesh for the density of states): 2.3 min on 16 vCPUs (AMD EPYC).", "Together these used 2.8 vCPU-hours."]}}